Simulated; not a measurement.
{"formula": "IrAs3", "space_group": "Im-3", "property": "relaxed structure and ground state", "method": {"name": "PBEsol", "program": "dft", "in_general": "The crystal is relaxed with density functional theory in a plane-wave PAW code, using PBEsol, a GGA functional, with spin. DFT starts from a learned potential's guess (PET-MAD or PET-OMat) where that lies near the starting structure, and from the starting structure too where the guess goes far. A few collinear magnetic orders are tried wherever a moment survives, and the relaxation keeps the starting symmetry unless such an order lowers it. All this is at 0 K, for perfectly ordered crystals, without zero-point energy, spin–orbit coupling, a Hubbard U or long-range dispersion forces."}, "values": {"volume_Å3_per_atom": 19.08, "density_g_per_cm3": 9.07, "formation_energy_eV_per_atom": -0.432, "band_gap_eV": 0.17, "least_direct_gap_eV": 0.17, "magnetic_order": "none"}, "structure": {"cell": {"a": 8.484}, "sites": [["Ir", "8c", 0.25, 0.25, 0.25], ["As", "24g", 0, 0.146, 0.348]], "relaxed_in": "PBEsol", "starting_structure": "a measured one from the Crystallography Open Database", "before_relaxation": {"space_group": "Im-3", "cell": {"a": 8.467}, "sites": [["Ir", "8c", 0.25, 0.25, 0.25], ["As", "24g", 0, 0.1454, 0.3477]]}}, "measured": ["Measured at an unlisted temperature: a = 8.467 Å (Acta Chemica Scandinavica A 28, 99, 1974; COD 9016517). The relaxed volume is 0.6% larger. In the measured cell, the relaxed fractional coordinates put every atom within 0.01 Å of its measured place."], "notes_on_the_results": {"notes": ["Relaxed IrAs₃: space group Im-3, 16 atoms in the primitive cell, 19.08 Å³ per atom, 9.07 g/cm³", "Neighbours: Ir has 6 As at 2.44 Å [IrAs₆ octahedron, angles 84 to 96°]. As has 2 Ir at 2.44 Å and 2 As at 2.48 and 2.58 Å.", "Formation energy: −0.432 eV per atom, from fcc Ir (space group Fm-3m) and grey As (space group R-3m).", "Magnetism: no moments survive from a start with parallel spins.", "Band gap (PBEsol): 0.17 eV, direct, at Γ."]}, "run_times": {"this_calculation": ["PBEsol single point, 5 runs (16 atoms): from 8 s (5×5×5 k-mesh) to 25 s (6×6×6 k-mesh) on 4 vCPUs, summing to 77 s.", "PBEsol relaxation (16 atoms, 4×4×4 k-mesh, 5 steps): 32 s on 4 vCPUs (Intel Xeon).", "PBEsol single point with band energies, 3 runs (16 atoms, 5×5×5 k-mesh): from 11 s (bands at 2 k-points) to 30 s (bands at 35 k-points) on 4 vCPUs (Intel Xeon), summing to 54 s.", "Together these used 11 vCPU-minutes."]}}